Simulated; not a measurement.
{"formula": "V4FeNi15", "space_group": "P4/mmm", "property": "electric field gradients and quadrupole couplings", "method": {"name": "r²SCAN", "program": "our DFT code", "known_error": "In our tests on 74 crystals, none a known magnet or with a U, 83 quadrupole couplings lay typically 10% from the measured ones, but small ones can be far off, and in four salts with nearly degenerate d orbitals Fe's Mössbauer splittings were mostly 1.6 to 3 times too large."}, "notes": ["The gradients are for atoms at rest. Vzz is the tensor's principal value of largest size. A coupling is the size of eQVzz/h, for the isotope's tabulated quadrupole moment Q (Stone, IAEA, INDC(NDS)-0833, 2021). A site's number counts its element's sites in the structure's order.", "The gradients are those of the magnetic state, whose order, uneven filling of the orbitals or slight distortion can give a site a gradient or an asymmetry that the structure's symmetry forbids. Where it makes a site's atoms differ, the largest is given. An NQR line leaves out the hyperfine field of that order, which would split it.", "The remaining notes are on the crystal's structure and ground state.", "r²SCAN puts the magnetic metals Cr, Fe and Co too low in energy beside many of their compounds, so one that has been made can seem unstable, most of all where that element is among its competing phases.", "r²SCAN can give a metal moments that are too large, or that the real one lacks, and can choose the wrong order."], "caution": "Some of these results are doubtful; see the notes after them.", "structure": {"cell": {"a": 3.519, "c": 17.66}, "sites": [["V", "2g", 0, 0, 0.1978], ["V", "2g", 0, 0, 0.4001], ["Fe", "1a", 0, 0, 0], ["Ni", "1c", 0.5, 0.5, 0], ["Ni", "2e", 0, 0.5, 0.5], ["Ni", "2h", 0.5, 0.5, 0.2001], ["Ni", "2h", 0.5, 0.5, 0.3993], ["Ni", "4i", 0, 0.5, 0.1001], ["Ni", "4i", 0, 0.5, 0.2991]], "relaxed_in": "r²SCAN", "starting_structure": "a calculated one from the Alexandria database"}, "values": {"sites": {"V1": {"Vzz_1e21_V_per_m2": 0.89, "asymmetry": 0.0, "Vzz_axis": "along c", "isotope": "51V", "quadrupole_coupling_size_MHz": 1.12, "highest_NQR_line_MHz": 0.239}, "V2": {"Vzz_1e21_V_per_m2": -0.04}, "Fe": {"Vzz_1e21_V_per_m2": 0.14, "asymmetry": 0.0}, "Ni1": {"Vzz_1e21_V_per_m2": -1.39, "asymmetry": 0.0, "isotope": "61Ni", "quadrupole_coupling_size_MHz": 5.46, "highest_NQR_line_MHz": 2.73}, "Ni2": {"Vzz_1e21_V_per_m2": -3.52, "asymmetry": 0.06, "isotope": "61Ni", "quadrupole_coupling_size_MHz": 13.8, "highest_NQR_line_MHz": 6.89}, "Ni3": {"Vzz_1e21_V_per_m2": -3.01, "asymmetry": 0.0, "isotope": "61Ni", "quadrupole_coupling_size_MHz": 11.8, "highest_NQR_line_MHz": 5.89}, "Ni4": {"Vzz_1e21_V_per_m2": -3.5, "asymmetry": 0.0, "isotope": "61Ni", "quadrupole_coupling_size_MHz": 13.7, "highest_NQR_line_MHz": 6.85}, "Ni5": {"Vzz_1e21_V_per_m2": -2.17, "asymmetry": 0.38, "isotope": "61Ni", "quadrupole_coupling_size_MHz": 8.5, "highest_NQR_line_MHz": 4.35}, "Ni6": {"Vzz_1e21_V_per_m2": -3.22, "asymmetry": 0.01, "isotope": "61Ni", "quadrupole_coupling_size_MHz": 12.6, "highest_NQR_line_MHz": 6.31}}}, "ground_state": {"method": "r²SCAN", "program": "our DFT code", "energy_above_hull_meV_per_atom": 55, "magnetic_order": "ferromagnetic"}, "notes_on_the_results": {"notes": ["At V2, a coarser mesh of k-points changes the gradient by 38%.", "By Löwdin's projections, V1's d orbitals hold 3.96 electrons, and dxy + dx²−y² − (dxz + dyz)/2 − dz² is +0.05, with z along the axis of Vzz; V2's d orbitals hold 3.95 electrons, and dxy + dx²−y² − (dxz + dyz)/2 − dz² is −0.01, with z along the axis of Vzz. These counts move charge from anions to cations, so they compare only between sites with like neighbours, and to about 0.03 electron. A positive imbalance makes Vzz more positive, but uneven p orbitals, which aren't counted, often outweigh it.", "The gradient at Ni1, Ni2, Ni3, Ni4, Ni5 and Ni6 is less sure than the known error says. In our repeats of gradients over 0.3 × 10²¹ V/m² that passed our other checks, our DFT code's and VASP's sizes differed by over a quarter at 17 of 48 sites of Ni and 12 of 44 of Ir, against 4% of all others.", "At Fe, Ni1, Ni2, Ni3, Ni4, Ni5 and Ni6, a coarser mesh of k-points may change the gradient by up to a quarter, or by 0.04 × 10²¹ V/m² where it is small.", "At V2 the asymmetry comes out as 0.00, with Vzz along c, and 51V's coupling and highest NQR line as 0.045 and 0.01 MHz. Only Vzz is given as a value, and it shows only that the gradient is near zero, since in a metal so small a one may be mostly the k-mesh's noise."]}, "run_times": {"this_property": ["Our DFT code, r²SCAN single point with electric field gradients, 2 runs (20 atoms, spin-polarised): 77 s (900 k-points) and 3.3 min (392 k-points) on 16 vCPUs.", "Our DFT code, r²SCAN single point (20 atoms, 968 k-points, spin-polarised): 1.8 min on 16 vCPUs (AMD EPYC).", "Together these used 1.7 vCPU-hours."]}}